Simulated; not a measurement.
{"formula": "Zn2OS", "space_group": "I-42d", "property": "spin–orbit splittings at the band edges", "method": {"name": "r²SCAN with spin–orbit coupling", "program": "dft", "known_error": "In our tests on 11 semiconductors with no atom heavier than tellurium, r²SCAN's split-off energies were typically 5% under the measured ones (in Carrier and Wei, arXiv:cond-mat/0403409), while its gaps are usually too narrow, and its spin splittings have had only one test against measurement (Sakano et al., arXiv:1205.3005)."}, "notes": ["The bands, and so the gap, were made self-consistent with spin–orbit coupling, with no atom moved.", "The remaining notes are on the crystal's structure and ground state.", "The gap of an oxide of Zn, Cd, In or tetravalent Sn in r²SCAN is often half the real one."], "structure": {"cell": {"a": 4.958, "c": 9.901}, "sites": [["Zn", "8d", 0.1943, 0.25, 0.125], ["O", "4a", 0, 0, 0], ["S", "4b", 0, 0, 0.5]], "relaxed_in": "r²SCAN", "starting_structure": "a calculated one from the Open Quantum Materials Database"}, "values": {"r²SCAN_gap_without_the_coupling_eV": 1.72, "r²SCAN_gap_with_the_coupling_eV": 1.72, "valence_top_at": "Γ", "conduction_bottom_at": "Γ", "valence_spin_splitting_meV": 0, "valence_spin_splitting_coefficient_α_eV_Å": "under 0.05", "conduction_spin_splitting_meV": 0, "conduction_spin_splitting_coefficient_α_eV_Å": "under 0.05"}, "measured": ["Measured on ZnO0.5S0.5 (alloy): band gap 2.6 eV (films by pulsed laser deposition and ALD).", "Measured on ZnO0.5S0.5 (alloy): band gap 2.6 eV (film)."], "ground_state": {"method": "r²SCAN", "program": "dft", "energy_above_hull_meV_per_atom": 65, "magnetic_order": "none"}, "notes_on_the_results": {"notes": ["Without the coupling, the valence edge at Γ has three levels within 208 meV. With it, the second pair of levels there lies 204 meV lower than the first, and the third 213 meV lower. The closest fit to one threefold level has a split-off energy of 13 meV. That doesn't count as a value, since unrelated levels can fit so small an energy by chance.", "Without the coupling, the conduction edge isn't a threefold level that lies clear of the other bands, so it gets no split-off energy.", "Spins at the valence edge: the band's two branches lie within 1 meV of each other. Near Γ they have no splitting that is linear in k, or one with a coefficient under 0.05 eV Å.", "Spins at the conduction edge: the band's two branches lie within 1 meV of each other. Near Γ they have no splitting that is linear in k, or one with a coefficient under 0.05 eV Å."]}, "run_times": {"this_property": ["r²SCAN+SOC single point with band energies (8 atoms, 75 k-points, with a search for the band edges over many further k-points): 13 s on 16 vCPUs (AMD EPYC)."]}}